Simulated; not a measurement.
{"series": "Cu(CH3N(CH3)CH2C(CH3)O)(dmap)* (dmap is 1-dimethylamino-2-propoxide, C5H12NO), on the clean faces of conductors", "what_changes": "the face", "about": "These values are gathered from the members' own records, and the series may have further members that aren't given here. A pair of members is compared in the methods that have both. The methods disagree on it if two put it in opposite orders, each by more than any stated margin, and it's otherwise too close to tell if one is within that margin. Signs are counted likewise. A percentage is null where the mean size is within the margin. Agreement between methods doesn't show that they're right.", "quantities": [{"quantity": "the energy of Cu(solid) + 10 CH4(g) + 2 H2O(g) + 2 NH3(g) → Cu(CH3N(CH3)CH2C(CH3)O)(dmap)* + 13.5 H2(g), in eV", "methods_and_checks": ["Plane-wave PAW DFT. rev-vdW-DF2 made the structures and vibrations, from starts that learned potentials proposed, and r²SCAN+rVV10, optB88-vdW and RPBE are single points on those structures. optB88-vdW is close kin to rev-vdW-DF2, so their agreement shows little, and RPBE has no dispersion, so it binds large fragments too weakly. A star marks what is adsorbed. Each fragment is alone in its cell on a clean face, where a film that grows is crowded and rough. Energies are electronic, with no zero-point energy unless they say so. Against 9 binding energies of H, O and small molecules on Ru, Rh and Ir, derived from measurements, the mean absolute error was 0.33 eV (29% of the mean size) in rev-vdW-DF2, 0.49 (43%) in r²SCAN+rVV10, 0.33 (29%) in optB88-vdW and 0.29 (25%) in RPBE. In rev-vdW-DF2, all of them were too strong. RPBE's error is mostly that of NH₃ and two alkanes, which it binds too weakly or not at all. In rev-vdW-DF2, 7 differences between them of over 0.2 eV (0.61 on average) were 25% off, and 100% had the right sign. So rev-vdW-DF2 missed our pass mark (0.2 eV and 25%, with differences under 50% off and 85% right in sign). Trends between faces are barely tested. No measured case had a halogen, a precursor or a large ligand, or was on Mo or a compound. In all 26 whole reactions that were checked against tabulated enthalpies (of metal halides, carbonyls and RuO₄), all four methods put the way from the gaseous precursor to the film too far uphill, by a mean 1.6 to 1.9 eV a molecule (47% to 57% of the mean size). Their spread doesn't show this error, and how it's shared among the steps is unknown."], "members": [{"member": "Cu(111)", "rev-vdW-DF2": 8.63, "r²SCAN+rVV10": 9.32, "optB88-vdW": 8.15, "RPBE": 13.14}, {"member": "η₂-CuAl(001)", "rev-vdW-DF2": 6.4, "r²SCAN+rVV10": 7.32, "optB88-vdW": 5.9, "RPBE": 11.34}, {"member": "θ-CuAl₂(001)", "note": "It is 0.19 eV higher in rev-vdW-DF2 in the lowest pose found with no bond past the usual limit. In DFT 1 of its 6 starts didn't stay whole, and the lowest of those became Cu(CH3N(CH3)CH2C(CH3)O)* + dmap*, so this minimum may be a high and short-lived one, whose energy is no guide to how strongly the face binds it.", "rev-vdW-DF2": 6.05, "r²SCAN+rVV10": 7.0, "optB88-vdW": 5.58, "RPBE": 10.85}, {"member": "θ-CuAl₂(101)", "rev-vdW-DF2": 7.19, "r²SCAN+rVV10": 7.91, "optB88-vdW": 6.77, "RPBE": 11.81}], "agreement": {"margin": 0.05, "all methods but RPBE": {"on_each_member's_sign": {"agree": 4, "disagree": 0}, "on_each_pair's_order": {"agree": 6, "disagree": 0}}, "all methods": {"on_each_member's_sign": {"agree": 4, "disagree": 0}, "on_each_pair's_order": {"agree": 6, "disagree": 0}}, "r²SCAN+rVV10 against rev-vdW-DF2": {"on_each_member's_sign": {"agree": 4, "disagree": 0}, "on_each_pair's_order": {"agree": 6, "disagree": 0}, "mean_difference": 0.82, "mean_absolute_difference_as_percent_of_the_mean_size": 11.6, "mean_absolute_difference_in_changes_between_members_as_percent_of_their_mean_size": 11.5}, "optB88-vdW against rev-vdW-DF2": {"on_each_member's_sign": {"agree": 4, "disagree": 0}, "on_each_pair's_order": {"agree": 6, "disagree": 0}, "mean_difference": -0.468, "mean_absolute_difference_as_percent_of_the_mean_size": 6.6, "mean_absolute_difference_in_changes_between_members_as_percent_of_their_mean_size": 2.9}, "RPBE against rev-vdW-DF2": {"on_each_member's_sign": {"agree": 4, "disagree": 0}, "on_each_pair's_order": {"agree": 6, "disagree": 0}, "mean_difference": 4.72, "mean_absolute_difference_as_percent_of_the_mean_size": 66.7, "mean_absolute_difference_in_changes_between_members_as_percent_of_their_mean_size": 17.2}}}]}